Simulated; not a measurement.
{"formula": "Na2Cr2TiS6", "space_group": "C2/m", "property": "orbital make-up of the electronic states", "method": {"name": "r²SCAN, with Löwdin's projections of the states", "program": "our DFT code", "known_error": "In our tests on 61 crystals, our DFT code and VASP agreed within 0.05 eV on a centre and 1 point on a share nine times in ten, but another choice of orbitals often changes a share by 10 to 60% of itself, and typically moves a centre by 0.1 eV, or by 0.3 for an early metal's d and 0.7 for a metal's p."}, "notes": ["Our DFT code projects the states on free atoms' orbitals, made orthogonal by Löwdin's method, and our own script averages over energy, so counts and shares are approximate.", "A shell's centre is the mean energy of the middle 80% of its filled states, over all its element's atoms, and its marks are the means around their 10% and 90% points. Its count includes its share of the bonds, so a formally empty shell has one too.", "Energies are from the valence-band top, and states are counted down to −17 eV. A shell may have gaps between its marks, so its centre is a mean and needn't be a level. Weight in a distant band can pull a mark far out, and the centre too.", "The shares of the highest filled and the lowest empty state are means over any states that are degenerate with them. Those within 0.3 eV can differ, since a flatter band nearby can outweigh that state.", "The rest of the states lies in shells that aren't named, such as most elements' outer s, or in no orbital, as between the atoms. Most metals' empty p shells aren't projected on, so their neighbours' counts and shares take in part of that weight.", "The remaining notes are on the crystal's structure and ground state.", "r²SCAN can choose the wrong magnetic order, or give one to a crystal that really has none."], "caution": "The crystal's structure or ground state is in some doubt; see the notes after the results.", "values": {"filled_shells": {"Cr 3d": {"electrons_per_atom": 4.7, "centre_eV": -2.08, "lower_mark_eV": -5.2, "upper_mark_eV": -0.6}, "Ti 3d": {"electrons_per_atom": 2.5, "centre_eV": null, "lower_mark_eV": null, "upper_mark_eV": -1.4}, "S 3p": {"electrons_per_atom": 4.8, "centre_eV": -2.73, "lower_mark_eV": -4.5, "upper_mark_eV": -0.9}}, "shares_within_0.3_eV_of_the_valence_band_top_percent": {"S 3p": 78, "Cr 3d": 18, "Ti 3d": 2, "the rest": 2}, "shares_within_0.3_eV_of_the_conduction_band_bottom_percent": {"Ti 3d": 74, "S 3p": 12, "Cr 3d": 10, "the rest": 4}, "shares_of_the_highest_filled_state_percent": {"S 3p": 99, "the rest": 1}, "shares_of_the_lowest_empty_state_percent": {"Ti 3d": 73, "Cr 3d": 12, "S 3p": 8, "the rest": 7}}, "structure": {"cell": {"a": 6.066, "b": 10.448, "c": 6.987, "beta": 106.52}, "sites": [["Na", "4g", 0, 0.1668, 0], ["Cr", "4h", 0, 0.3342, 0.5], ["Ti", "2c", 0, 0, 0.5], ["S", "4i", 0.2675, 0, 0.2967], ["S", "8j", 0.2343, 0.1683, 0.7006]], "relaxed_in": "r²SCAN", "starting_structure": "a calculated one from the Alexandria database"}, "ground_state": {"method": "r²SCAN", "program": "our DFT code", "energy_above_hull_meV_per_atom": 0, "magnetic_order": "antiferromagnetic"}, "notes_on_the_results": {"notes": ["Part of Ti 3d lies far down, among the s bands, which pull its lower mark down to −7.8 eV, and can pull its centre too, which comes out at −3.10 eV, so neither is given as a value.", "The remaining notes are on the crystal's structure and ground state.", "Without a U, the gap in r²SCAN of a compound with moments on an open d shell can be several times too narrow."]}, "run_times": {"this_property": ["Our DFT code, r²SCAN single point with density of states (22 atoms, 45 k-points, 490-point k-mesh for the density of states, spin-polarised): 3.5 min on 16 vCPUs (Intel Xeon)."]}}